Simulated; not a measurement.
{"material": "amorphous In₆₄W₂₀Ga₉Sn₇ oxide", "family": "amorphous oxide semiconductors", "design": {"base": "In", "second": "W", "second_percent": 20, "third": "Sn", "third_percent": 7, "fourth": "Ga", "fourth_percent": 9}, "nominal_atomic_percent": {"Ga": 3.17, "In": 22.57, "O": 64.73, "Sn": 2.47, "W": 7.05}, "method": "One cell of this glass, which learned potentials quenched from the melt and DFT then relaxed. One cell's values scatter about the glass's. Springs kept the hot anions from pairing. So fast a quench leaves more disorder than a real glass has, and the composition may really crystallise or unmix. VASP then calculated the cells in r²SCAN+rVV10 at one k-point, without spin. A cell counts as relaxed if no force is over 0.15 eV/Å. A learned potential proposes how the ions follow a strain or a field, and directions in which it slides are pinned. That can leave one cell's modulus a fifth too high. The moduli are Voigt's averages, an upper bound. Neighbours are counted within 1.32 times the cation's usual distance to its three nearest anions, and their means are over the cations. The mean bond length averages each kind of bond's median. The formation energy is from the elements' crystals and molecules, whose runs had their own cutoff and k-meshes, with no correction. The electrons' responses are plain r²SCAN's. The spectrum is of independent electrons on a finer mesh, with the empty bands raised by HSE06's shift. Tauc's line is fitted where α is 30,000 to 200,000 per cm, and no gap is given where it ends well below the cells' lowest transitions. The index is at 633 nm, from ε∞ in a finite field, with that spectrum's dispersion.", "check_against_measurements": {"summary": "Against measurements on dense films and bulk glasses of oxides and oxynitrides, this method's mean error, and its root-mean-square error in a change, were: density 1% low and 5% (45 cases); Young's modulus 18% low and 21% (29 cases); index 1% high and 3% (34 cases); dielectric constant κ 3% low and 37% (76 cases); Tauc gap 13% low and 23% (31 cases, and 1 with no value). Over amorphous materials of all sorts, they were 1% high and 2% for 50 bond lengths, and 1% high and 13% for 53 coordination numbers. No formation energy or thermal conductivity was compared.", "properties": {"density": {"bar": "met", "least_change_taken_as_resolved": "12%"}, "Young's modulus": {"bar": "missed, with an error in a change of 21% (23% among films), against a bar of 11% and 64% for predicting no change", "least_change_taken_as_resolved": "26%"}, "refractive index": {"bar": "missed, with an error in a change of 4.1% among films, against a bar of 3.5% and 19% for predicting no change", "least_change_taken_as_resolved": "7%"}, "dielectric constant κ": {"bar": "missed, with an error in a change of 37% (45% among films), against a bar of 15% and 90% for predicting no change", "least_change_taken_as_resolved": "57%"}, "mean bond length": {"bar": "missed, with an error in a change of 2.7% among films, against a bar of 2% and 22% for predicting no change", "least_change_taken_as_resolved": "4%"}, "mean coordination number": {"bar": "missed, with an error in a change of 13% (15% among films), against a bar of 10% and 69% for predicting no change", "least_change_taken_as_resolved": "17%"}}}, "atoms_in_the_cell": {"Ga": 3, "In": 23, "O": 67, "Sn": 2, "W": 8}, "density_g_per_cm3": 6.667, "youngs_modulus_gpa": 72.832, "mean_coordination": 5.5, "mean_bond_length_angstrom": 2.069, "formation_energy_ev_per_atom": -1.937, "bulk_modulus_gpa": 79.688, "shear_modulus_gpa": 27.022, "failures": [], "structure_from_the_learned_potential": {"cubic_cell_side_angstrom": 11.259, "positions_angstrom": {"Ga": [[5.608, 7.583, 7.455], [2.414, 8.032, 10.415], [2.693, 8.225, 7.108]], "In": [[6.409, 4.393, 1.861], [1.144, 10.861, 9.133], [1.797, 2.456, 7.74], [2.497, 7.689, 3.725], [7.409, 9.638, 6.716], [5.675, 2.765, 8.419], [0.784, 5.788, 8.947], [4.41, 10.858, 8.462], [7.934, 1.612, 1.441], [6.419, 6.79, 4.207], [0.821, 2.477, 0.102], [3.845, 4.611, 10.486], [0.61, 5.591, 1.07], [3.768, 4.811, 6.812], [6.996, 3.677, 4.949], [4.088, 1.954, 1.504], [8.772, 7.288, 1.738], [9.646, 3.109, 9.617], [3.516, 4.865, 3.127], [1.462, 10.713, 5.209], [8.596, 6.224, 7.047], [1.233, 2.313, 3.79], [9.903, 3.667, 2.557]], "O": [[2.826, 9.038, 8.81], [1.456, 0.279, 3.258], [0.879, 1.518, 5.854], [7.634, 2.363, 9.059], [5.615, 3.794, 6.584], [2.124, 6.145, 2.311], [7.906, 3.307, 2.945], [3.554, 0.246, 4.859], [8.443, 2.681, 6.027], [2.696, 6.201, 9.817], [5.805, 4.636, 9.595], [7.815, 10.718, 5.024], [3.618, 3.49, 8.589], [0.563, 7.075, 4.594], [0.111, 4.378, 10.391], [10.267, 7.05, 8.705], [0.666, 3.485, 1.942], [0.844, 10.001, 7.065], [3.257, 2.766, 3.256], [8.572, 4.912, 8.915], [7.696, 4.679, 0.19], [10.048, 5.69, 2.041], [6.337, 8.021, 5.8], [4.568, 5.195, 1.179], [5.567, 9.385, 7.78], [6.884, 6.524, 2.147], [5.963, 6.855, 10.891], [2.703, 8.935, 5.399], [9.73, 0.378, 6.643], [4.569, 7.385, 3.046], [1.124, 7.215, 7.202], [1.585, 4.664, 7.257], [3.988, 6.85, 7.323], [2.832, 5.734, 5.069], [6.131, 9.007, 1.368], [1.614, 9.096, 2.429], [7.803, 5.591, 5.247], [0.824, 1.667, 9.466], [10.446, 5.522, 6.406], [0.518, 0.542, 0.914], [0.668, 7.205, 10.86], [8.377, 8.461, 3.474], [9.934, 8.829, 1.06], [9.475, 0.957, 9.73], [5.763, 1.988, 4.244], [9.57, 2.668, 0.604], [10.689, 9.609, 9.199], [8.83, 0.075, 2.541], [6.012, 2.424, 1.148], [2.694, 0.512, 8.005], [7.499, 0.07, 0.082], [10.628, 10.068, 4.461], [3.429, 0.008, 1.357], [10.328, 2.215, 4.183], [9.08, 8.313, 6.531], [2.906, 2.974, 0.158], [7.009, 6.811, 8.326], [5.733, 0.851, 9.451], [1.689, 9.812, 11.015], [3.686, 8.09, 0.488], [7.882, 10.328, 8.6], [0.664, 4.266, 4.49], [10.636, 2.911, 7.603], [8.517, 7.068, 10.788], [3.182, 2.845, 5.935], [5.298, 1.012, 6.866], [5.523, 4.824, 3.82]], "Sn": [[10.184, 8.198, 10.494], [10.801, 8.585, 7.412]], "W": [[1.751, 10.636, 1.515], [0.781, 5.63, 5.606], [10.09, 1.976, 6.111], [7.306, 5.706, 10.048], [8.987, 10.124, 3.816], [5.238, 7.56, 1.224], [7.744, 0.516, 9.64], [4.453, 1.642, 5.402]]}}, "structure_relaxed_by_dft": {"cubic_cell_side_angstrom": 11.193, "positions_angstrom": {"Ga": [[5.546, 7.622, 7.458], [2.467, 8.024, 10.311], [2.653, 8.282, 6.997]], "In": [[6.405, 4.331, 1.863], [0.748, 0.008, 9.578], [1.758, 2.448, 7.678], [2.502, 7.598, 3.68], [7.383, 9.677, 6.682], [5.64, 2.681, 8.35], [0.774, 5.821, 8.9], [4.197, 10.752, 8.49], [8.012, 1.619, 1.457], [6.363, 6.693, 4.212], [0.816, 2.666, 0.227], [3.844, 4.576, 10.41], [0.574, 5.75, 1.039], [3.712, 4.79, 6.754], [6.974, 3.569, 4.929], [4.132, 1.879, 1.511], [8.677, 7.301, 1.687], [9.646, 3.012, 9.516], [3.49, 4.8, 3.069], [1.449, 10.603, 5.067], [8.465, 6.389, 6.922], [1.25, 2.353, 3.884], [9.916, 3.751, 2.664]], "O": [[3.094, 8.879, 8.74], [1.337, 0.366, 3.052], [0.855, 1.408, 5.829], [7.623, 2.249, 9.006], [5.499, 3.628, 6.469], [2.144, 6.129, 2.241], [7.93, 3.27, 2.953], [3.426, 0.298, 4.711], [8.198, 2.26, 5.962], [2.712, 6.172, 9.752], [5.808, 4.53, 9.509], [7.797, 10.713, 4.961], [3.589, 3.467, 8.517], [0.527, 7.07, 4.547], [0.113, 4.561, 10.464], [10.166, 7.143, 8.589], [0.743, 3.548, 2.088], [1.145, 9.832, 6.98], [3.299, 2.694, 3.274], [8.567, 4.848, 8.839], [7.689, 4.599, 0.2], [9.996, 5.752, 2.085], [6.547, 7.839, 5.874], [4.563, 5.161, 1.175], [5.463, 9.46, 7.531], [6.869, 6.416, 2.163], [5.931, 6.744, 10.818], [2.807, 8.896, 5.234], [9.773, 0.157, 6.728], [4.585, 7.307, 3.054], [1.136, 7.178, 7.149], [1.506, 4.637, 7.224], [3.981, 6.83, 7.104], [2.724, 5.628, 4.986], [6.222, 8.86, 1.352], [1.637, 9.026, 2.363], [7.797, 5.463, 5.191], [0.512, 2.129, 9.414], [10.316, 5.612, 6.427], [0.699, 0.577, 0.552], [0.671, 7.296, 10.717], [8.339, 8.394, 3.47], [9.866, 8.838, 0.996], [9.427, 0.812, 9.735], [5.755, 1.874, 4.221], [9.639, 2.683, 0.632], [10.664, 9.653, 9.115], [8.88, 0.0, 2.474], [6.046, 2.376, 1.147], [2.46, 0.613, 8.508], [7.417, 0.045, 0.179], [10.655, 9.954, 4.417], [3.545, 11.09, 1.445], [10.223, 2.071, 4.173], [9.095, 8.424, 6.409], [2.943, 2.92, 0.181], [6.947, 6.797, 8.333], [5.698, 0.754, 9.371], [1.774, 9.761, 10.925], [3.697, 8.05, 0.511], [7.794, 10.083, 8.698], [0.411, 4.238, 4.527], [10.411, 2.903, 7.375], [8.481, 6.999, 10.717], [3.025, 2.874, 5.828], [4.944, 0.993, 6.857], [5.478, 4.728, 3.818]], "Sn": [[10.076, 8.212, 10.359], [10.803, 8.68, 7.321]], "W": [[1.826, 10.568, 1.487], [0.7, 5.641, 5.601], [9.928, 1.774, 6.049], [7.314, 5.606, 9.969], [8.987, 10.04, 3.801], [5.239, 7.453, 1.209], [7.658, 0.41, 9.651], [4.341, 1.679, 5.297]]}}, "run_times": ["melt and quench on the learned potential PET-MAD-S 1.6 (with VASP's single points, to correct its pressure), 6 runs (99 to 103 atoms): 3,416 to 5,246 s each on 16 vCPUs (AMD EPYC).", "r²SCAN+rVV10 relaxation in VASP, 6 runs (99 to 103 atoms): 2,706 to 10,161 s each on 16 vCPUs (AMD EPYC, Intel Xeon).", "r²SCAN response to a field in VASP, 4 runs (99 to 102 atoms): 2,160 to 5,458 s each on 16 vCPUs (AMD EPYC, Intel Xeon).", "r²SCAN+rVV10 force constants in VASP, 4 runs (99 to 102 atoms): 1,559 to 2,104 s each on 16 vCPUs (AMD EPYC).", "r²SCAN+rVV10 elastic constants in VASP, 6 runs (99 to 103 atoms): 3,116 to 5,990 s each on 16 vCPUs (AMD EPYC, Intel Xeon).", "HSE06 levels in VASP, 4 runs (99 to 102 atoms): 333 to 510 s each on 16 vCPUs (AMD EPYC).", "r²SCAN optical spectrum in VASP, 4 runs (99 to 102 atoms): 1,555 to 2,737 s each on 16 vCPUs (AMD EPYC)."]}